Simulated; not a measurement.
{"formula": "KBe2P3O10", "space_group": "C2/c", "property": "band gap", "method": {"name": "HSE06, without phonons or spin–orbit coupling, but for the values that name the coupling", "program": "dft"}, "notes": ["HSE06's band edges were sought on its k-mesh, at points where the ground state's bands lie at or near their edges, and where its own levels pointed to a narrower gap. So a place that symmetry doesn't fix is usually taken from those bands, and is only rough.", "Coordinates of k are in the reciprocal axes of the conventional cell."], "values": {"band_gap_eV": 7.63, "gap_type": "indirect", "valence_top_at": "near k = (0.33, 0, 0.33)", "conduction_bottom_at": "Γ", "least_direct_gap_eV": 7.67, "least_direct_gap_at": "Γ", "band_gap_with_spin_orbit_eV": 7.63}, "structure": {"cell": {"a": 12.261, "b": 8.524, "c": 8.95, "beta": 119.3}, "sites": [["K", "4e", 0, 0.1938, 0.25], ["Be", "8f", 0.2384, 0.0384, 0.057], ["P", "4e", 0, 0.6043, 0.25], ["P", "8f", 0.176, 0.1886, 0.7407], ["O", "8f", 0.0426, 0.2828, 0.6473], ["O", "8f", 0.1102, 0.4898, 0.8755], ["O", "8f", 0.1637, 0.0659, 0.8536], ["O", "8f", 0.1824, 0.1199, 0.5902], ["O", "8f", 0.2257, 0.1881, 0.1611]], "relaxed_in": "r²SCAN", "starting_structure": "a guess, made by putting other elements into another crystal's structure, and relaxing or resizing it with learned potentials"}, "ground_state": {"method": "r²SCAN", "program": "dft", "energy_above_hull_meV_per_atom": 0, "band_gap_eV": 6.46, "magnetic_order": "none"}, "notes_on_the_results": {"notes": ["Spin–orbit coupling doesn't change the gap in r²SCAN on this structure, and so is taken not to change HSE06's."], "on_the_method": {"known_error": "In our tests on 19 crystals other than halides to which it gave over 6 eV, HSE06 missed the measured gap, mostly an edge of absorption, by 0.65 eV on average, and was usually too narrow."}}, "run_times": {"this_property": ["HSE06 single point with band energies (32 atoms, 16 k-points, bands at 4 k-points): 17 s on 16 vCPUs (Intel Xeon).", "r²SCAN+SOC single point with band energies (32 atoms, 3×3×3 k-mesh, with a search for the band edges over many further k-points): 40 s on 16 vCPUs (Intel Xeon).", "Together these used 15 vCPU-minutes.", "Of these, the runs added for a study of the band edges with spin–orbit coupling (methods run: r²SCAN+SOC) used 11 vCPU-minutes.", "A calculation may also rest on runs that weren't added for it."]}}